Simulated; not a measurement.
{"formula": "BiSnSe", "space_group": "R3m", "property": "electric field gradients and quadrupole couplings", "method": {"name": "r²SCAN+rVV10", "program": "dft", "known_error": "In our tests on 74 crystals, 83 quadrupole couplings of various elements lay typically 10% from the measured ones, and within 25% four times in five, though small ones can be far off."}, "notes": ["Spin–orbit coupling is left out, which can move the gradients at and beside Bi and Sn. In our tests it moved some heavy elements' by next to nothing, and Bi's in Bi₂Se₃ by over half."], "caution": "Some of these results are doubtful; see the notes after them.", "structure": {"cell": {"a": 4.211, "c": 36.465}, "sites": [["Bi", "3a", 0, 0, 0], ["Bi", "3a", 0, 0, 0.2848], ["Sn", "3a", 0, 0, 0.4082], ["Sn", "3a", 0, 0, 0.843], ["Se", "3a", 0, 0, 0.1151], ["Se", "3a", 0, 0, 0.5483]], "relaxed_in": "r²SCAN+rVV10", "starting_structure": "a calculated one from the Alexandria database"}, "values": {"sites": null}, "ground_state": {"method": "r²SCAN+rVV10", "program": "dft", "energy_above_hull_meV_per_atom": 87, "magnetic_order": "none"}, "notes_on_the_results": {"notes": ["The gradients are for atoms at rest. Vzz is the tensor's principal value of largest size, in 10²¹ V/m², and η its asymmetry. C_Q is the size of eQVzz/h, for ²⁰⁹Bi, which has spin 9/2 and Q = −422 mb (arXiv:2503.19488). A site's number counts its element's sites in the structure's order. None is given as a value, since a gradient at Bi didn't settle.", "At Bi1, Vzz = +2.93 along c and η = 0, so ²⁰⁹Bi has C_Q = 29.9 MHz and its highest NQR line at 4.99 MHz.", "The gradient at Bi2 didn't settle, since its Vzz of about +0.13 changes by 0.33 on a coarser mesh of k-points.", "By Löwdin's projections, Bi1's p orbital along the axis of Vzz holds 1.08 electrons, and the two across it 1.07 each on average. These counts move charge from anions to cations, so they compare only between sites with like neighbours, and to about 0.03 electron. In our tests an imbalance of under 0.2 electron followed the gradient poorly.", "Vzz at other sites: Sn1 −7.69, Sn2 −4.03, Se1 −7.19, Se2 −5.09.", "At another element's site that isn't called unsure, a coarser mesh of k-points may change the gradient by up to a quarter, or by 0.04 × 10²¹ V/m² where it is small.", "The remaining notes are on the crystal's structure and ground state.", "The ground state's bands, in r²SCAN+rVV10, touch or overlap only slightly, and that functional can close a real gap.", "Spin–orbit coupling takes the ground state's density of states at the Fermi level from 0.10 to 0.20 per eV per atom."]}, "run_times": {"this_property": ["r²SCAN+rVV10 single point with electric field gradients, 2 runs (6 atoms, 800 eV cutoff): 60 s (1,024 k-points) and 85 s (2,700 k-points) on 16 vCPUs (Intel Xeon).", "r²SCAN+rVV10 single point (6 atoms, 675 k-points): 68 s on 4 vCPUs (Intel Xeon).", "Together these used 43 vCPU-minutes."]}}